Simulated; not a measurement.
{"material": "amorphous Al₆₅Hf₃₅ oxide", "nominal_atomic_percent": {"Al": 24.3, "Hf": 13.08, "O": 62.62}, "how_its_cells_were_made": "The learned potential PET-MAD-S 1.6 cooled 6 melts of about 99 atoms (starting temperature 4000 to 4300 K) at 89 to 95 K/ps, with its pressure corrected to DFT's, to 45% of their starting temperature, and then to 300 K in a few ps. VASP, in r²SCAN+rVV10 without spin, then relaxed each glass's atoms and volume at 0 K. Springs kept the hot anions from pairing. So fast a quench leaves more disorder than a real glass has, and the composition may really crystallise or unmix.", "cell": "Number 6 of 6. One cell's values scatter about the glass's.", "atoms_in_the_cell": {"Al": 24, "Hf": 13, "O": 62}, "structure": {"method": "A learned potential's quench, last relaxed in r²SCAN+rVV10 by our DFT code.", "cubic_cell_side_angstrom": 10.375, "positions_angstrom": {"Al": [[2.32, 7.79, 2.46], [8.04, 1.38, 4.33], [9.19, 7.12, 2.48], [9.44, 3.99, 3.49], [3.78, 6.08, 4.54], [3.8, 9.08, 0.46], [5.08, 2.42, 3.79], [9.29, 3.07, 6.53], [1.21, 4.76, 1.97], [6.55, 6.56, 7.54], [5.73, 10.31, 5.31], [0.56, 6.55, 4.59], [5.52, 9.52, 8.03], [3.22, 8.97, 5.13], [7.55, 4.65, 1.31], [7.63, 7.13, 10.24], [7.2, 1.79, 7.73], [3.71, 0.84, 7.08], [2.26, 8.48, 7.68], [9.43, 3.04, 9.86], [4.53, 3.99, 1.19], [4.08, 6.82, 8.7], [6.4, 4.41, 9.36], [10.33, 1.93, 1.89]], "Hf": [[5.75, 7.68, 2.77], [6.9, 5.11, 4.65], [2.01, 2.92, 5.12], [1.26, 5.11, 7.79], [0.81, 7.93, 0.02], [0.36, 9.89, 4.72], [9.6, 7.66, 7.64], [2.46, 2.71, 9.69], [7.93, 8.51, 5.08], [4.58, 4.09, 6.91], [2.5, 0.66, 2.45], [5.64, 1.17, 0.48], [8.4, 10.11, 0.24]], "O": [[6.29, 1.25, 4.28], [1.3, 6.59, 1.45], [3.07, 7.87, 9.69], [1.71, 1.85, 1.06], [7.74, 3.54, 10.35], [2.72, 1.22, 8.52], [4.98, 9.92, 9.74], [1.1, 1.19, 5.45], [5.58, 7.76, 8.37], [3.59, 2.42, 6.33], [6.6, 9.23, 6.46], [8.49, 6.15, 1.09], [9.59, 8.51, 1.21], [7.97, 6.94, 6.52], [3.31, 2.13, 3.63], [7.69, 4.33, 2.96], [5.89, 5.04, 0.7], [0.3, 6.35, 6.32], [0.6, 3.64, 6.49], [2.02, 9.2, 1.11], [9.57, 1.36, 0.32], [5.7, 5.77, 6.21], [8.69, 4.21, 5.25], [0.24, 6.4, 9.03], [2.27, 9.24, 3.62], [7.16, 0.45, 1.51], [3.12, 4.77, 5.51], [2.73, 6.71, 7.56], [8.15, 1.74, 6.09], [4.55, 2.83, 10.13], [8.72, 10.17, 4.24], [0.66, 3.67, 9.29], [2.82, 4.35, 1.23], [5.6, 3.62, 4.98], [5.39, 2.74, 2.1], [1.01, 3.7, 3.52], [5.19, 5.76, 3.43], [10.05, 5.67, 3.26], [5.0, 5.35, 8.61], [4.23, 0.17, 1.55], [1.71, 8.76, 5.99], [0.77, 8.85, 8.56], [9.52, 9.11, 6.32], [10.12, 3.73, 1.39], [3.75, 9.39, 7.43], [3.99, 7.84, 1.83], [7.45, 5.89, 8.95], [2.92, 4.11, 8.23], [6.26, 9.14, 3.98], [7.22, 0.74, 9.24], [7.64, 6.98, 3.63], [8.44, 8.38, 9.23], [4.0, 0.13, 5.27], [10.05, 7.97, 3.95], [4.31, 7.71, 4.79], [9.11, 2.26, 3.28], [6.67, 8.05, 1.02], [8.83, 2.74, 8.19], [2.18, 6.55, 3.82], [0.52, 0.53, 2.85], [5.56, 0.85, 7.24], [6.26, 3.32, 7.91]]}}, "density": {"method": "The volume that VASP's r²SCAN+rVV10 gave after the learned potential's quench.", "known_error": "It was 4% from the measured density (root mean square) in 45 oxide glasses and dense films.", "g_per_cm3": 5.89}, "thermal_conductivity": {"method": "Calculated by the harmonic theory of Allen and Feldman, in r²SCAN+rVV10 without spin, by our plane-wave PAW DFT code. That relaxed the cell's atoms again at its volume, to 0.003 eV/Å, and found its force constants by perturbation theory, at 500 eV and Γ. They were interpolated to 4×4×4 wavevectors, with the long-ranged forces of the Born charges. A mode's diffusivity sums its couplings to the others by the heat flux, and we gave that sum's delta function a Gaussian's standard deviation of 1.4 meV, which is four spacings of the lower half of the modes. The modes have Bose–Einstein statistics, and the structure is frozen at every temperature. Anharmonicity, the long free paths of sound waves, any electrons' heat and a film's interfaces are left out.", "known_error": "It usually reads low, and it failed its check on films. For about 55 bulk oxide glasses at room temperature, it gave a median 0.8 of the measured value, and 0.65 to 1.1 for eight in ten. About a quarter of those were measured as diffusivities, which we multiplied by our own heat capacities. For 19 oxide and nitride films the median was 0.8 too, but that range was 0.5 to 1.6, and it predicted the changes between one laboratory's films no better than assuming none. In–Zn and In–Ga–Zn oxides read 0.45 to 0.75, and no oxide of Hf or Zr could be checked. Other temperatures are nearly unchecked, and the cold values can be much lower still, as Si₃N₄'s was at 100 K.", "at_300_k_w_per_m_k": 1.0, "along_x_y_and_z_at_300_k_w_per_m_k": [0.971, 0.96, 1.08], "by_temperature_w_per_m_k": {"100 K": 0.404, "150 K": 0.611, "200 K": 0.779, "250 K": 0.907, "300 K": 1.0, "400 K": 1.13, "500 K": 1.2, "600 K": 1.24}}, "dielectric_response": {"method": "Perturbation theory in r²SCAN+rVV10 by our DFT code, on a shifted 2×2×2 mesh, with the ions' part from the harmonic modes at Γ. One soft mode can dominate that part in a cell.", "known_error": "These weren't themselves checked against measurements. In 356 oxide cells both constants were a median 2% above those of a method in VASP, whose static constant erred by about 25% against measured oxides. That one was 1.6 to 1.8 times too high for five of nine films with much La or Zr, and only 0.4 to 0.6 of the four highest measured constants, those of Nb₂O₅, SrTa₂O₆, LaLuO₃ and a bismuth borate.", "electronic_dielectric_constant": 3.45, "static_dielectric_constant": 14.4, "mean_born_charges_e": {"Al": 2.92, "Hf": 4.71, "O": -2.12}}, "run_times": ["r²SCAN+rVV10 relaxation, perturbation theory with a field and Allen–Feldman sums in our DFT code (99 atoms): 503 s on 16 vCPUs (AMD EPYC)."]}